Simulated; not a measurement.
{"formula": "CsPbPuS3", "space_group": "P2_1/m", "property": "magnetic ordering temperature, exchange couplings and magnons", "method": {"name": "r²SCAN+rVV10 fit to collinear orders' energies, with a classical Monte Carlo", "program": "The DFT code and UppASD 6.0.2", "known_error": "Our tests had too few crystals with such spins to give its error."}, "notes": ["These values belong to the calculated collinear order, which may well not be the real one, and another order would have others.", "The couplings are from the energies of collinear orders, with the relaxed crystal held. 12 runs were made, in cells of up to 24 atoms. The k-meshes have 24 to 48 points.", "The Curie–Weiss temperature is much rougher than an ordering temperature, and can have the wrong sign where couplings compete.", "With the same couplings, quantum spins S would have mean-field and Curie–Weiss temperatures (S + 1)/S times as large as these classical ones.", "The remaining notes are on the crystal's structure and ground state.", "A partly filled 5f shell has several states in r²SCAN, and a calculation can end in one that is up to 0.1 eV per atom above the lowest, with another gap and another ranking of the magnetic orders.", "r²SCAN puts the filled 5f levels of plutonium too high and the empty ones too low, so the real gap may be much wider than r²SCAN's.", "The ground state's two gaps alone don't show whether spin–orbit coupling has inverted the bands.", "With spin–orbit coupling a gap in r²SCAN+rVV10 is usually too narrow, unless the bands are inverted, so it needn't be nearer the real one than the gap without.", "r²SCAN+rVV10 can choose the wrong magnetic order, or give one to a crystal that really has none."], "caution": "Some of these results are doubtful; see the notes after them.", "values": {"curie_temperature_K": null}, "structure": {"cell": {"a": 8.194, "b": 4.119, "c": 12.009, "beta": 114.69}, "sites": [["Cs", "2e", 0.0952, 0.25, 0.1695], ["Pb", "2e", 0.2476, 0.25, 0.5262], ["Pu", "2e", 0.5979, 0.25, 0.1632], ["S", "2e", 0.1507, 0.25, 0.7177], ["S", "2e", 0.6513, 0.25, 0.9464], ["S", "2e", 0.5258, 0.25, 0.3708]], "relaxed_in": "r²SCAN+rVV10", "starting_structure": "a calculated one from the Alexandria database"}, "ground_state": {"method": "r²SCAN+rVV10", "program": "dft", "energy_above_hull_meV_per_atom": 54, "magnetic_order": "ferromagnetic", "kind_of_order_is_decided_in_this_method": false}, "notes_on_the_results": {"notes": ["Because of the f moments of Pu, none of the figures below is given as a value.", "They are fitted to E = −Σ J e·e over pairs of unit vectors, so a positive J favours parallel spins. There are 4 couplings, out to 8.3 Å, which take in those of longer bonds. Of the couplings, 2 are too small to tell from none, and taken as none. The fit has no separate term for 2 bonds within that reach, the shortest at 7.13 Å, so their couplings are either missing or taken in by others. The model lacks a coupling between spins two steps apart along a row of neighbours, at 8.2 Å, which no order in a merely doubled cell can show. The fit misses the energies by 0.12 meV per spin, where those energies span 8.6 meV per spin. So large a misfit could hide weak couplings that matter, so the results are rough. The spins are Pu 5.0 μB, by the orders' net moments. Spin–orbit coupling is left out, and the functional describes the f moments of Pu badly, so what follows may be far from the truth.", "The chief couplings in meV, each with the first atom's number of such neighbours: Pu–Pu +4.20 (2 at 4.12 Å), −1.08 (2 at 4.12 Å).", "All of one atom's couplings add up to: Pu +6.24 meV.", "This order isn't quite stable in the model, but cooling it in UppASD finds nothing that is lower by a thousandth of its energy.", "In a classical Monte Carlo (UppASD) it is disordered even at a twenty-fifth of the 24 K of mean field, so no ordering temperature or magnons are given. Its couplings of over a twentieth of the strongest join the spins only into chains. The Curie–Weiss temperature is +24 K for these classical spins.", "The remaining notes are on the crystal's structure and ground state.", "The crystal's relaxation moved far from the starting structure.", "The ground state's moments on plutonium are the spins alone, without the orbital moments that spin–orbit coupling brings. The real moments on plutonium, and their order, may be quite different, or they may vanish.", "The magnetic order is undecided, since the lowest states are too close to rank with confidence."]}, "run_times": {"this_property": ["r²SCAN+rVV10 single point, 12 runs (spin-polarised): from 32 s (12 atoms, 48 k-points) to 5.0 min (24 atoms, 30 k-points) on 16 vCPUs, summing to 20 min.", "UppASD, classical Heisenberg Monte Carlo temperature scan with the model's ground state and spin waves (2 spins and 4 couplings per cell, supercells of some thousands of spins): 10 s on 16 vCPUs (AMD EPYC).", "Together these used 5.5 vCPU-hours."]}}